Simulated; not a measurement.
{"formula": "Ti2PdPt2", "space_group": "P4/mbm", "property": "electric field gradients and quadrupole couplings", "method": {"name": "r²SCAN", "program": "our DFT code", "known_error": "These runs use's own PAW data, which differ from the ground state's."}, "notes": ["The gradients are for atoms at rest. Vzz is the tensor's principal value of largest size. A coupling is the size of eQVzz/h, for the isotope's tabulated quadrupole moment Q (Stone, IAEA, INDC(NDS)-0833, 2021).", "Spin–orbit coupling is left out, which can move the gradients at and beside Pt. In our tests it moved some heavy elements' by next to nothing, and Bi's in Bi₂Se₃ by over half.", "We haven't compared a gradient at Pt with measurement, so the known error doesn't cover it."], "caution": "Some of these results are doubtful; see the notes after them.", "structure": {"cell": {"a": 7.328, "c": 2.977}, "sites": [["Ti", "4g", 0.167, 0.667, 0], ["Pd", "2b", 0, 0, 0.5], ["Pt", "4h", 0.366, 0.866, 0.5]], "relaxed_in": "r²SCAN", "starting_structure": "a calculated one from the Alexandria database"}, "values": {"sites": {"Ti": {"Vzz_1e21_V_per_m2": 3.4, "asymmetry": 0.82, "isotope": "49Ti", "quadrupole_coupling_size_MHz": 20.3, "highest_NQR_line_MHz": 4.04}, "Pd": {"Vzz_1e21_V_per_m2": 1.99, "asymmetry": 0.0, "isotope": "105Pd", "quadrupole_coupling_size_MHz": 31.7, "highest_NQR_line_MHz": 9.51}, "Pt": {"Vzz_1e21_V_per_m2": 19.6, "asymmetry": 0.09, "Vzz_axis": "along c"}}}, "ground_state": {"method": "r²SCAN", "program": "our DFT code", "energy_above_hull_meV_per_atom": 67, "magnetic_order": "none"}, "notes_on_the_results": {"notes": ["By Löwdin's projections in our DFT code, Pt's d orbitals hold 8.90 electrons, and dxy + dx²−y² − (dxz + dyz)/2 − dz² is +0.01, with z along the axis of Vzz. These counts move charge from anions to cations, so they compare only between sites with like neighbours, and to about 0.03 electron. A positive imbalance makes Vzz more positive, but uneven p orbitals, which aren't counted, often outweigh it.", "The gradient at Pd and Pt is what is left of large parts that cancel. In our repeats of gradients over 0.3 × 10²¹ V/m² that passed our other checks, our DFT code's and VASP's sizes differed by over a quarter at 3 of 36 sites of Pd.", "At Ti and Pd, a coarser mesh of k-points may change the gradient by up to a quarter, or by 0.04 × 10²¹ V/m² where it is small.", "Where the asymmetry is near 1, Vzz's sign and axis say little."]}, "run_times": {"this_property": ["Our DFT code, r²SCAN single point with electric field gradients (10 atoms, 2,432 k-points): 2.0 min on 4 vCPUs (Intel Xeon).", "Our DFT code, r²SCAN single point with electric field gradients on a coarser k-mesh as a check (10 atoms, 1,080 k-points): 62 s on 4 vCPUs (Intel Xeon).", "Our DFT code, r²SCAN single point (10 atoms, 550 k-points): 28 s on 4 vCPUs (AMD EPYC).", "Together these used 14 vCPU-minutes."]}}